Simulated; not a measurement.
{"formula": "Y4Ga3Al", "space_group": "Pmm2", "property": "magnetic moments under pressure", "method": {"name": "r²SCAN, from cells of slightly less and more volume with the shape and atoms relaxed, at 0 K", "program": "dft", "known_error": "In our tests of r²SCAN on three strongly magnetic metals, the net moment's fall with pressure was within 12% of the measured one in two of them, but three times too small in YFe₂, and in 29 crystals whose d ln m/d ln V was 1 or more, another meta-GGA found no magnetic order in half, and typically differed by a factor of two in the rest."}, "caution": "The crystal's structure or ground state is in some doubt; see the notes after the results.", "structure": {"cell": {"a": 4.088, "b": 4.341, "c": 10.945}, "sites": [["Y", "1a", 0, 0, 0], ["Y", "1b", 0, 0.5, 0.4965], ["Y", "1c", 0.5, 0, 0.7164], ["Y", "1d", 0.5, 0.5, 0.2207], ["Ga", "1a", 0, 0, 0.286], ["Ga", "1b", 0, 0.5, 0.7817], ["Ga", "1c", 0.5, 0, 0.4327], ["Al", "1d", 0.5, 0.5, 0.9271]], "relaxed_in": "r²SCAN", "starting_structure": "a calculated one from the Alexandria database"}, "values": {"log_moment_slope_with_log_volume": -0.23, "hydrostatic_bulk_modulus_GPa": 70.0}, "ground_state": {"method": "r²SCAN", "program": "dft", "energy_above_hull_meV_per_atom": 2, "magnetic_order": "ferromagnetic"}, "notes_on_the_results": {"notes": ["With 2% less and more volume (steps of 0.02 in ln V), and the shape and atoms relaxed, in the same magnetic order, the pressure changes by +1.46 and −1.34 GPa, which is a bulk modulus of 70.0 GPa. Each 1% of volume changes a by 0.32%, b by 0.37% and c by 0.31%.", "The integral of the spin density's size, which is 0.16 μB per atom, changes by +0.42% when squeezed and by −0.50% when stretched, so d ln m/d ln V is −0.23. The net moment changes by +0.010 and −0.010 μB per formula unit.", "The remaining notes are on the crystal's structure and ground state.", "DFT often gives a metal weak moments that the real one lacks, so this one's may not be real."]}, "run_times": {"this_property": ["r²SCAN relaxation in a fixed cell, 6 runs (8 atoms, 432 k-points, spin-polarised): from 28 s (1 step) to 53 s (3 steps) on 16 vCPUs (AMD EPYC), summing to 4.5 min."]}}